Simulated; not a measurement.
{"formula": "Y(OH)2Br", "space_group": "P2_1/m", "property": "refractive index and optical absorption", "method": {"name": "r²SCAN+rVV10 by independent particles, moved to HSE06's gap, without excitons, local fields, phonons or spin–orbit coupling", "program": "dft", "known_error": "In our tests on 54 crystals with direct gaps over 1.2 eV, it missed the refractive index measured below the gap by 3% on average, while Abbe numbers were about a quarter too high, and absorption near the edge was often only half the measured."}, "notes": ["Local fields would lower the index and the absorption most for light polarised perpendicular to its layers. In our tests on four layered semiconductors, that index less the one within the layers was 0.2 to 0.6 too high, so a large birefringence may be half the real one, and a small one many times too small or of the wrong sign.", "The remaining notes are on the crystal's structure and ground state.", "The gap in r²SCAN+rVV10 is typically 20 to 30% too narrow, by our tests."], "caution": "Some of these results are doubtful; see the notes after them.", "values": {"refractive_index_at_long_wavelengths": 1.88, "electronic_permittivity": 3.55, "refractive_index_at_589_nm": 1.91, "refractive_index_at_589_nm_by_polarisation": {"nearly perpendicular to the bc plane": 1.86, "along b": 1.93, "at 4° from c": 1.95}, "birefringence_at_long_wavelengths": 0.084, "birefringence_at_589_nm": 0.089, "abbe_number": 42, "onset_of_direct_absorption_at_1_per_μm_eV": 5.92, "onset_above_band_gap_eV": 0.75, "onset_of_direct_absorption_at_10_per_μm_eV": 6.16, "direct_absorption_at_589_nm_per_μm": 0, "efficiency_of_an_ideal_solar_cell_0.5_μm_thick_by_direct_absorption_percent": 0.0}, "structure": {"cell": {"a": 6.21, "b": 3.68, "c": 6.877, "beta": 107.24}, "sites": [["Y", "2e", 0.2132, 0.25, 0.3936], ["O", "2e", 0.0488, 0.25, 0.6553], ["O", "2e", 0.6052, 0.25, 0.4171], ["H", "2e", 0.1461, 0.25, 0.7946], ["H", "2e", 0.6202, 0.25, 0.2808], ["Br", "2e", 0.7261, 0.25, 0.9304]], "relaxed_in": "r²SCAN+rVV10", "starting_structure": "a calculated one, made by putting other elements into a structure from the Materials Project or the Crystallography Open Database and relaxing it with the learned potential PET-OMat"}, "ground_state": {"method": "r²SCAN+rVV10", "program": "dft", "energy_above_hull_meV_per_atom": 0, "magnetic_order": "none"}, "notes_on_the_results": {"notes": ["Every transition is moved up by 0.84 eV, which makes the least direct gap 5.17 eV, as in HSE06. That is also its band gap.", "The transition across r²SCAN+rVV10's least direct gap, at Γ, is forbidden or nearly so: its Kane energy 2|p|²/m is under 0.01 eV. The first transition at that point whose mean Kane energy is 1 eV or more lies 0.77 eV higher.", "Direct absorption that is under 1 per μm, but can still matter in a thick piece, begins at the least direct gap of 5.17 eV.", "Some polarisation reaches 1 per μm at 5.69 eV, and at 6.27 eV all of them do, a spread of 0.59 eV. The first polarisation lies along b and the last at 5° from c, 90° apart.", "Up to 12 eV, the mean ε₂, smoothed by 0.1 eV, has peaks of 6.0 at 8.3 eV and 5.0 at 10.0 eV.", "Spin–orbit coupling, which is left out, narrows the least direct gap by 0.13 eV, and may move the onsets by as much.", "The onsets share the error of HSE06's gap. In our tests on crystals other than halides to which it gave 4 to 6 eV, HSE06 missed 14 measured band gaps by 0.4 eV on average, nearly always too narrow, and 28 edges of absorption by as much, either way."]}, "run_times": {"this_property": ["HSE06 single point with band energies (12 atoms, 45 k-points, bands at 3 k-points): 15 s on 16 vCPUs (Intel Xeon).", "r²SCAN+rVV10 single point with independent-particle optics (12 atoms, 120 k-points, 60-point k-mesh for the optics, 76 bands, k·p interpolation between the k-points): 41 s on 4 vCPUs (Intel Xeon).", "r²SCAN+rVV10 single point with independent-particle optics (12 atoms, 120 k-points, 1 k-point for the optics, 31 empty bands): 21 s on 4 vCPUs (Intel Xeon).", "Together these used 8.1 vCPU-minutes."]}}